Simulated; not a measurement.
{"formula": "MgVF6", "space_group": "P-1", "property": "dielectric response", "method": {"name": "r²SCAN+U (U = 1 eV on V) finite displacements for the vibrations and the Born charges, by forces and Berry phases, and HSE06 perturbation theory for the electronic permittivity, at 0 K, in its magnetic order", "program": "dft", "known_error": "In our tests of this method on magnetic insulators in which HSE06 gave a value, most of them with a U, the electronic permittivity was typically 5% from the measured one (12 crystals, whose mean errors reached 10%), and the static one typically 7% (15, many measured at room temperature, whose mean errors reached 21%)."}, "notes": ["Perturbation theory here doesn't take r²SCAN with spin, so the electronic permittivity is HSE06's, on the same structure.", "The indices and the reflectance, at normal incidence, hold well below the gap and above the vibrations, and the polarisability is by Clausius and Mossotti's relation. A single permittivity is a mean over directions, and the single index and the reflectance follow from the mean electronic permittivity. The principal indices are listed lowest first, and the birefringence is their spread.", "Tensors have x along a and y in the plane of a and b, and a Born tensor is that of the atom at its site's listed position, with a row for each direction of the field. An element's sites are numbered in the structure's order.", "The listed frequencies are harmonic, at Γ and transverse, with each degenerate set given once. Stability away from Γ wasn't calculated.", "The remaining notes are on the crystal's structure and ground state.", "In our tests on five chlorides and bromides, the gap in r²SCAN with a U was up to 1.5 eV too narrow. We have tested no fluoride, whose gap may be several eV too narrow.", "r²SCAN+U can choose the wrong magnetic order, or give one to a crystal that really has none.", "A U can give moments to a compound with one d electron that really has none, as it does the metal SrVO₃, and VO₂, whose ions really pair.", "With a U, an order of the d orbitals can distort a crystal far more than it really does."], "caution": "Some of these results are doubtful; see the notes after them.", "structure": {"cell": {"a": 5.068, "b": 5.091, "c": 5.312, "alpha": 62.1, "beta": 61.61, "gamma": 60.46}, "sites": [["Mg", "1a", 0, 0, 0], ["V", "1h", 0.5, 0.5, 0.5], ["F", "2i", 0.1528, 0.7409, 0.7437], ["F", "2i", 0.2662, 0.6446, 0.2533], ["F", "2i", 0.3612, 0.1617, 0.7358]], "relaxed_in": "r²SCAN+U (U = 1 eV on V)", "starting_structure": "a calculated one from the Materials Project"}, "values": {"static_permittivity": 6.15, "electronic_permittivity": 2.25, "ionic_permittivity": 3.89, "refractive_index": 1.5, "principal_refractive_indices": [1.495, 1.501, 1.507], "birefringence": 0.012, "reflectance_below_the_gap": 0.04, "electronic_polarisability_Å3_per_formula_unit": 7.03, "static_permittivity_tensor": [[6.59, 0.21, 0.17], [0.21, 5.65, -0.42], [0.17, -0.42, 6.2]], "electronic_permittivity_tensor": [[2.25, 0, 0], [0, 2.24, -0.01], [0, -0.01, 2.26]], "born_charges_e": [{"site": "Mg", "mean": 2.5, "tensor": [[2.45, -0.36, -0.02], [0.37, 2.43, -0.04], [0.03, -0.02, 2.61]]}, {"site": "V", "mean": 4.25, "tensor": [[4.31, 0.23, 0.02], [-0.11, 4.2, -0.11], [0.04, -0.11, 4.23]]}, {"site": "F1", "mean": -1.11, "tensor": [[-0.66, 0.25, 0.17], [0.17, -1.52, -0.67], [0.13, -0.67, -1.16]]}, {"site": "F2", "mean": -1.13, "tensor": [[-1.53, 0.29, -0.7], [0.24, -0.71, 0.24], [-0.7, 0.24, -1.14]]}, {"site": "F3", "mean": -1.13, "tensor": [[-1.19, -0.48, 0.54], [-0.53, -1.08, 0.51], [0.54, 0.49, -1.12]]}], "infrared_active_frequencies_cm-1": [176, 181, 206, 261, 267, 275, 398, 399, 426, 572, 575, 595], "permittivity_that_each_adds": [0.11, 0.41, 0.18, 0.72, 0.51, 0.48, 0.14, 0.14, 0.11, 0.37, 0.37, 0.35], "other_optical_frequencies_cm-1": [98, 108, 169, 284, 295, 304, 317, 505, 661], "highest_polar_longitudinal_frequency_cm-1": 751}, "ground_state": {"method": "r²SCAN+U", "program": "dft", "energy_above_hull_meV_per_atom": 0, "magnetic_order": "ferromagnetic", "kind_of_order_is_decided_in_this_method": false}, "notes_on_the_results": {"notes": ["Of the 3.89 that the ions add to the mean permittivity, 0.72 comes from the vibration at 261 cm⁻¹ (kinetic energy 54% F, 30% Mg and 15% V), 0.51 from that at 267 cm⁻¹ (55% F, 29% Mg and 16% V) and 0.48 from that at 275 cm⁻¹ (58% F, 25% Mg and 17% V). The lowest vibration that adds 0.1 or more is at 176 cm⁻¹ (97% F), and adds 0.11. The polar vibrations' mean frequency, weighted by what each adds and taken over inverse squares, is 279 cm⁻¹.", "The lowest optical vibration's kinetic energy is 100% F, and the highest one's 100% F.", "Where the gap without exact exchange is narrow or closed, as it is here, HSE06's electronic permittivity can be far off.", "The structure's symmetry forbids piezoelectricity.", "For comparison, the crystal was relaxed again and calculated wholly in PBEsol, with a U of 2.4 eV on V. Its volume there is 5.9% larger. Its gap on the k-mesh is then 1.31 eV. That gives a mean electronic permittivity of 2.41 and a static one of 6.39, with the lowest vibration at 52 cm⁻¹. That relaxation, and any run in PBEsol with phonons or Berry phases, count in this record's times, but not in its values.", "The remaining notes are on the crystal's structure and ground state.", "The crystal's relaxation began in space group R-3 with 8 atoms in the primitive cell, and didn't keep that symmetry.", "The magnetic order is undecided, since the lowest states are too close to rank with confidence.", "The gap depends on the order: in r²SCAN+U and on the same k-points, another state, with opposed spins and no net moment, has a gap that is 0.06 eV wider."]}, "run_times": {"this_property": ["r²SCAN+U finite-difference Γ-point phonons with their ground state (8 atoms, 6×6×6 k-mesh, spin-polarised): 2.5 min on 16 vCPUs (AMD EPYC).", "r²SCAN+U single point with Berry-phase polarisation, 25 runs (8 atoms, 448 k-points, spin-polarised): 9 to 52 s each on 16 vCPUs, summing to 8.9 min.", "HSE06 single point (8 atoms, 100 k-points, spin-polarised): 2.8 min on 16 vCPUs (AMD EPYC).", "HSE06 DFPT permittivity and Born charges with their ground state (8 atoms, 100 k-points, further k-points of its own for the field's response, spin-polarised): 4.4 min on 16 vCPUs (AMD EPYC).", "PBEsol+U single point, 4 runs (8 atoms, spin-polarised): from 5 s (48 k-points, light settings) to 10 s (108 k-points) on 4 vCPUs (AMD EPYC), summing to 30 s.", "PBEsol+U search for the lowest filling of the orbitals, 2 runs (8 atoms, 3×3×3 k-mesh, spin-polarised, light settings): 5 to 26 s each on 4 vCPUs (AMD EPYC).", "PBEsol+U relaxation, 2 runs (8 atoms, spin-polarised): 15 s (108 k-points, 9 steps) and 17 s (7×7×7 k-mesh, 2 steps) on 16 vCPUs (AMD EPYC).", "PBEsol+U single point with band energies, 2 runs (8 atoms, 7×7×7 k-mesh, spin-polarised): 11 s (bands at 30 k-points) and 12 s (bands at 262 k-points) on 16 vCPUs.", "PBEsol+U DFPT Γ-point phonons, permittivity and Born charges with their ground state (8 atoms, 6×6×6 k-mesh, further k-points of its own for the field's response, spin-polarised): 3.5 min on 16 vCPUs (AMD EPYC).", "Together these used 6.2 vCPU-hours."]}}